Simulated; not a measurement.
{"material": "R-3m Sb(0001) on P6₃/mmc Zr(0001)", "family": "joints between two conductors", "design": {"substrate": "Zr", "film": "Sb", "fit": 1}, "method": "One abrupt interface between two stoichiometric slabs in vacuum, at 0 K, with the film strained to the substrate. Indices are on the axes of each space group's standard setting. Each crystal was relaxed beforehand in r²SCAN+rVV10 in VASP. The learned potential PET-MAD ranked its faces and endings, and with D3 chose the arrangement, and but for magnetic metals and some other magnets set the film's thinning and inner displacements and each slab's far face, which DFT holds as they are. r²SCAN+rVV10 in our DFT code (PAW, 480 eV, dipole correction) relaxed up to 6 Å on each side of the interface, and the same atoms of each slab alone, for up to three pairs of endings. The values are those of the pair with the highest work of separation less the cost of its two cuts, which is the potential's less what the bare slabs gain in DFT.", "check_against_measurements": {"summary": "The works were compared with published values for 30 pairs. The 6 pairs of solid elements, whose values rest on estimated surface energies, were 0.27 J/m² off (root mean square), but the 24 of a metal on a carbide, nitride or boride, mostly measured as liquid drops and then raised by 28% (the median by which the solid metals' calculated surface energies exceed their liquids' measured surface tensions), were 1.3 J/m² too high on average, and their differences hardly beat predicting none (1.15 against 1.26 J/m²). The work functions of 41 faces, nearly all of elements, were 0.31 eV off, and 0.11 eV too low on average. Works between other compounds, and the distance, are unchecked. About a fifth of the library was added after this comparison: most of its magnets, ordered alloys and semimetals, every crystal of over 24 atoms, and those with Pr, Nd or a noble gas.", "properties": {"work of separation": {"bar": "missed, with an error in a change of 1.18 J/m², against a bar of 0.45 and 1.44 for predicting no change", "least_change_taken_as_resolved": "1.45 J/m²"}, "contact potential": {"bar": "missed, with an error in a change of 0.41 eV, against a bar of 0.30 and 0.82 for predicting no change", "least_change_taken_as_resolved": "0.45 eV"}}}, "warnings": ["Nothing tests how far the two crystals would react in time, or whether this interface could be grown. Other faces, endings or oxygen contents can give very different values."], "caution": "Some of these results are doubtful; see the notes after them.", "substrate": {"formula": "Zr", "space_group": "P6_3/mmc", "lattice_lengths_A": [3.236, 3.236, 5.14], "face": "(0001)", "cells_in_the_ending": 1, "outer_planes_before_relaxing": "Zr, Zr at 2.6 Å", "bare_work_function_eV": 4.38}, "film": {"formula": "Sb", "space_group": "R-3m", "lattice_lengths_A": [4.33, 4.33, 11.337], "face": "(0001)", "cells_in_the_ending": 1, "outer_planes_before_relaxing": "Sb, Sb at 1.5 Å", "note": "The lattice lengths are the unstrained crystal's, and the bare levels the strained film's.", "bare_work_function_eV": 4.15}, "fit": "4 cells of Sb(0001) on 7 of Zr(0001), with [11-20] along [5-4-10], in 63.5 Å² and 67 atoms; the film is strained by −1.1% and −1.1% in the plane and +1.4% along its normal", "values": {"work_of_separation_J_per_m2": 1.74, "shortest_distance_across_A": 2.84, "contact_potential_eV": -0.23}, "standard_errors": {}, "definitions": {"work_of_separation_J_per_m2": "The energy to part the interface into two relaxed slabs, with the film still strained.", "shortest_distance_across_A": "The shortest distance between an atom of the substrate and one of the film.", "contact_potential_eV": "The film's work function less the substrate's, on the bare faces that join."}, "search": ["the learned potential PET-MAD, with D3's dispersion, relaxed 32 placings, and has a work of separation of 2.04 J/m² for this one", "Zr ends, before relaxing and in one cell of its face, in Zr, Zr at 2.6 Å", "Sb ends, before relaxing and in one cell of its face, in Sb, Sb at 1.5 Å"], "other_endings": [], "bonding": "shortest distance across 2.84 Å (Sb–Zr, the film's atom first); contacts within 1.17 times their covalent radii and 0.7 Å of both atoms' shortest: Sb–Zr 18.9 per nm² at 2.84–3.27 Å", "structure": {"cell_A": [[-1.618, 8.408, 0.0], [-6.473, -5.605, 0.0], [0.0, 0.0, 40.32]], "symbols": "Zr Zr Zr Zr Zr Zr Zr Zr Zr Zr Zr Zr Zr Zr Zr Zr Zr Zr Zr Zr Zr Zr Zr Zr Zr Zr Zr Zr Zr Zr Zr Zr Zr Zr Zr Sb Sb Sb Sb Sb Sb Sb Sb Sb Sb Sb Sb Sb Sb Sb Sb Sb Sb Sb Sb Sb Sb Sb Sb Sb Sb Sb Sb Sb Sb Sb Sb", "substrate_atoms": 35, "positions_from_the_learned_potential_A": [[-3.25, -1.87, 7.39], [-4.85, -0.94, 9.82], [-3.24, -1.87, 12.42], [-4.9, -0.95, 14.98], [-3.35, -1.88, 17.39], [-4.87, 0.93, 7.39], [-6.47, 1.87, 9.82], [-4.85, 0.93, 12.42], [-6.43, 1.82, 14.97], [-4.8, 0.9, 17.56], [-1.63, 0.93, 7.39], [-3.24, 1.87, 9.82], [-1.62, 0.93, 12.42], [-3.19, 1.82, 15.07], [-1.61, 0.91, 17.97], [-3.25, 3.74, 7.39], [-4.85, 4.67, 9.82], [-3.24, 3.74, 12.42], [-4.84, 4.67, 14.91], [-3.2, 3.81, 17.39], [-6.48, 3.74, 7.39], [-6.47, -3.74, 9.82], [-6.47, 3.74, 12.42], [-6.53, -3.75, 15.06], [-6.42, 3.64, 17.36], [-6.48, -1.87, 7.39], [-1.62, 4.67, 9.82], [-6.47, -1.87, 12.42], [-1.6, 4.71, 14.97], [-6.54, -1.92, 17.55], [-1.63, 6.54, 7.39], [-1.62, -0.94, 9.82], [-1.62, 6.54, 12.42], [-1.59, -0.89, 15.07], [-1.6, 6.58, 17.55], [-2.39, 5.09, 32.93], [-6.43, -0.04, 31.41], [-1.57, 7.42, 29.04], [-5.62, 2.29, 27.52], [-6.43, -0.05, 25.22], [-1.61, 7.36, 23.66], [-2.35, 5.0, 21.66], [-6.43, -0.05, 19.94], [-1.58, 0.89, 32.93], [-5.62, -4.25, 31.41], [-0.77, 3.22, 29.04], [-4.81, -1.92, 27.52], [-5.62, -4.25, 25.22], [-0.69, 3.22, 23.65], [-1.57, 0.88, 21.51], [-5.69, -3.96, 19.91], [-5.62, 2.29, 32.93], [-3.19, 2.76, 31.41], [-4.81, 4.62, 29.04], [-2.38, 5.09, 27.52], [-3.19, 2.75, 25.22], [-4.81, 4.63, 23.63], [-5.7, 2.29, 21.64], [-3.38, 2.59, 19.93], [-4.81, -1.92, 32.93], [-2.38, -1.45, 31.41], [-4.0, 0.41, 29.04], [-1.57, 0.88, 27.52], [-2.38, -1.45, 25.22], [-4.04, 0.49, 23.65], [-4.74, -1.85, 21.65], [-2.11, -1.55, 19.9]], "relaxed_positions_A": [[-3.25, -1.87, 7.39], [-4.85, -0.94, 9.82], [-3.24, -1.87, 12.42], [-4.9, -0.93, 14.98], [-3.32, -1.93, 17.37], [-4.87, 0.93, 7.39], [-6.47, 1.87, 9.82], [-4.85, 0.93, 12.42], [-6.46, 1.78, 14.97], [-4.83, 0.93, 17.59], [-1.63, 0.93, 7.39], [-3.24, 1.87, 9.82], [-1.62, 0.93, 12.42], [-3.22, 1.79, 15.09], [-1.62, 0.88, 17.79], [-3.25, 3.74, 7.39], [-4.85, 4.67, 9.82], [-3.24, 3.74, 12.42], [-4.85, 4.65, 14.9], [-3.22, 3.81, 17.38], [-6.48, 3.74, 7.39], [-6.47, -3.74, 9.82], [-6.47, 3.74, 12.42], [-6.54, -3.71, 15.07], [-6.4, 3.64, 17.35], [-6.48, -1.87, 7.39], [-1.62, 4.67, 9.82], [-6.47, -1.87, 12.42], [-1.59, 4.7, 14.99], [-6.47, -1.89, 17.56], [-1.63, 6.54, 7.39], [-1.62, -0.94, 9.82], [-1.62, 6.54, 12.42], [-1.55, -0.91, 15.09], [-1.61, 6.52, 17.59], [-2.38, 5.12, 33.02], [-6.42, -0.02, 31.5], [-1.57, 7.45, 29.13], [-5.61, 2.31, 27.61], [-6.42, -0.02, 25.32], [-1.59, 7.35, 23.7], [-2.36, 5.08, 21.63], [-6.41, -0.09, 20.03], [-1.57, 0.91, 33.02], [-5.62, -4.22, 31.5], [-0.76, 3.24, 29.13], [-4.8, -1.89, 27.61], [-5.61, -4.23, 25.32], [-0.7, 3.23, 23.71], [-1.54, 0.91, 21.59], [-5.73, -4.03, 19.92], [-5.62, 2.31, 33.02], [-3.19, 2.78, 31.5], [-4.81, 4.64, 29.13], [-2.38, 5.11, 27.61], [-3.19, 2.78, 25.32], [-4.82, 4.61, 23.74], [-5.67, 2.35, 21.61], [-3.3, 2.53, 19.92], [-4.81, -1.89, 33.02], [-2.38, -1.42, 31.5], [-4.0, 0.44, 29.13], [-1.57, 0.91, 27.61], [-2.38, -1.43, 25.32], [-4.04, 0.47, 23.72], [-4.76, -1.87, 21.68], [-2.16, -1.46, 19.92]], "largest_force_eV_per_A": 0.045}, "notes_on_the_results": {"warnings": ["Sb has few states at its Fermi level, which its faces, strain or doping can therefore move, and it's calculated without spin–orbit coupling."]}, "run_times": ["structure search with the learned potential PET-MAD and D3 (67 atoms): 85 s on 16 vCPUs (Intel Xeon).", "r²SCAN+rVV10 relaxation of a slab in our DFT code, 3 runs (32 to 67 atoms): 26 to 119 s each on 16 vCPUs (AMD EPYC, Intel Xeon).", "r²SCAN+rVV10 single point of a slab in our DFT code (67 atoms): 123 s on 60 vCPUs (AMD EPYC).", "r²SCAN+rVV10 single point of a slab in our DFT code, 2 runs (32 to 35 atoms): 138 to 170 s each on 16 vCPUs (Intel Xeon)."]}